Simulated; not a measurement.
{"formula": "Rb2Np2O7", "space_group": "Imma", "property": "magnetic ground state among collinear orders", "method": {"name": "r²SCAN", "program": "dft", "known_error": "On compounds of Ce, Yb and the actinides in our tests, it told rightly whether a magnet has a net moment or is an antiferromagnet in 29 of 41, and gave moments to 30 of 43 that have no magnetic order."}, "notes": ["The moments are spins alone, and a site's is that within a sphere whose radius is about 0.4 of its atom's shortest bond.", "A label such as Np1 counts that element's sites, in the structure's order.", "The values with spin–orbit coupling rest on a further run, with no atom moved and the spins started along c. All the others leave it out. A small change in an actinide's spin doesn't show that the coupling matters little.", "A partly filled 5f shell has several states in r²SCAN, and a calculation can end in one that is up to 0.1 eV per atom above the lowest, with another gap and another ranking of the magnetic orders.", "The moments on neptunium are the spins alone, without the orbital moment, which opposes the spin and is usually as large or larger. The real moments on neptunium, and their order, may be quite different, or they may vanish.", "r²SCAN puts the filled 5f levels of neptunium too high and the empty ones too low, so the real gap may be much wider than r²SCAN's, as it was by 1.5 to 2 eV in our tests of three dioxides.", "With spin–orbit coupling a gap in r²SCAN is usually too narrow, so it needn't be nearer the real one than the gap without."], "caution": "Some of these results are doubtful; see the notes after them.", "values": {"magnetic_order": "ferrimagnetic", "kind_of_order_is_decided_in_this_method": true, "net_moment_μB_per_formula_unit": 0.0, "site_moments_μB": {"Np1": 0.87, "Np2": -1.03, "O1": 0.06, "O2": -0.04}, "with_spin_orbit": {"sizes_of_spin_moments_μB": {"Np": {"from": 0.82, "to": 0.95}}}, "without_it_on_the_same_k_points": {"sizes_of_spin_moments_μB": {"Np": {"from": 0.87, "to": 1.03}}}, "list_of_orders": [{"order": "the ground state's order (spins opposed in all of the Np1–Np2 pairs at 4.04 Å, none of the Np2–Np2 pairs at 4.06 Å and none of the Np1–Np1 pairs at 5.59 Å)", "energy_meV_per_magnetic_atom": -9.6}, {"order": "spins opposed in 3/4 of the Np1–Np2 pairs at 4.04 Å, half of the Np2–Np2 pairs at 4.06 Å and half of the Np1–Np1 pairs at 5.59 Å", "energy_meV_per_magnetic_atom": -8.4}, {"order": "spins opposed in half of the Np1–Np2 pairs at 4.04 Å, all of the Np2–Np2 pairs at 4.06 Å and all of the Np1–Np1 pairs at 5.59 Å", "energy_meV_per_magnetic_atom": -7.4}, {"order": "parallel spins", "energy_meV_per_magnetic_atom": 0}]}, "structure": {"cell": {"a": 8.122, "b": 11.177, "c": 8.392}, "sites": [["Rb", "4a", 0, 0, 0], ["Rb", "4c", 0.25, 0.25, 0.25], ["Np", "4b", 0, 0, 0.5], ["Np", "4d", 0.25, 0.25, 0.75], ["O", "4e", 0, 0.25, 0.831], ["O", "8h", 0, 0.0804, 0.3101], ["O", "16j", 0.1966, 0.1221, 0.5844]], "relaxed_in": "r²SCAN", "starting_structure": "a guess, made by putting other elements into another crystal's structure, and relaxing or resizing it with learned potentials"}, "ground_state": {"method": "r²SCAN", "program": "dft", "energy_above_hull_meV_per_atom": 0}, "notes_on_the_results": {"notes": ["By their coarse meshes of k-points, the list's energies can be several meV off.", "Spins are opposed in all of the Np1–Np2 pairs at 4.04 Å and in none of the Np2–Np2 pairs at 4.06 Å. The pairs that O bridges at over 140° are Np–O–Np at 4.04 Å (143°), all opposed; and Np–O–Np at 4.06 Å (143°), all parallel.", "This is the lowest state found from 12 collinear starts. The list's distances and energies, per Np, are from rougher runs with fewer k-points, on the structure relaxed from parallel spins. With the full k-points, and relaxed only where that promised a gain, this state lies 9.6 meV per Np below parallel spins. Relaxing this order promised next to no gain, so its structure is the one to which the parallel start relaxed. The list leaves out further states, from −7.4 up."]}}